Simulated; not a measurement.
{"series": "Core levels after a step on hydroxylated monoclinic HfO₂(001), with 7.6 bridging OH per nm²: Hf(NMe₂)₄ loses one NMe₂ after another, the first as it arrives from the gas", "what_changes": "the number of ligands already lost", "about": "These values are gathered from the members' own records, and the series may have further members that aren't given here. A pair of members is compared in the methods that have both. The methods disagree on it if two put it in opposite orders, each by more than any stated margin, and it's otherwise too close to tell if one is within that margin. Signs are counted likewise. A percentage is null where the mean size is within the margin. Agreement between methods doesn't show that they're right.", "quantities": [{"quantity": "Hf 4f7/2 binding energy from the clean face's vacuum level, in eV", "methods_and_checks": ["Plane-wave PAW DFT in VASP 6.6.1, as the difference of total energies with and without a core hole, corrected on a surface for the hole's periodic images. Each functional takes the same structure, which r²SCAN+rVV10 in our DFT code relaxed, mostly from a learned potential's proposal. Each element's binding energies are tied to one measured line, so the functionals' agreement on their size shows little, and it's their changes between members that test them. The runs have a frozen core, and on our test molecules r²SCAN's 2p shifts of Al, Si, P and S were on average 6 to 7% larger than all-electron PySCF's, by up to 0.6 eV, and some metals' were off by as large a share or more. A small shift whose initial- and final-state parts nearly cancel can be off by a larger one. A member with unlike atoms of an element gives the sort that its note names. Unless the quantity names an element, that atom can be of another element from one member to the next, as the one that binds comes first. Outside metals each face has its own zero, its vacuum level, so a change of binding energy between faces includes that of their potentials, and spectra wouldn't show it as it stands. Members can differ in their site and coverage, and their own records have the known errors."], "members": [{"member": "0", "note": "4f7/2 of Hf in C6H18HfN3, bonded to 3 N, and to 3 O of the surface; its sort is unchecked against measurements", "r²SCAN": 20.58, "HSE06": 20.57, "PBEsol": 20.23}, {"member": "1", "note": "4f7/2 of Hf in C4H12HfN2, bonded to 2 N, and to 3 O of the surface; its sort is unchecked against measurements", "r²SCAN": 20.88, "HSE06": 20.88, "PBEsol": 20.56}, {"member": "2", "note": "4f7/2 of Hf in C2H6HfN, bonded to N, and to 4 O of the surface; its sort is unchecked against measurements", "r²SCAN": 20.44, "HSE06": 20.42, "PBEsol": 20.14}], "agreement": {"margin": 0.1, "all methods": {"on_each_member's_sign": {"agree": 3, "disagree": 0}, "on_each_pair's_order": {"agree": 2, "disagree": 0, "too_close_to_tell": 1}}, "HSE06 against r²SCAN": {"on_each_member's_sign": {"agree": 3, "disagree": 0}, "on_each_pair's_order": {"agree": 3, "disagree": 0}, "mean_difference": -0.01, "mean_absolute_difference_as_percent_of_the_mean_size": 0.0, "mean_absolute_difference_in_changes_between_members_as_percent_of_their_mean_size": 4.5}, "PBEsol against r²SCAN": {"on_each_member's_sign": {"agree": 3, "disagree": 0}, "on_each_pair's_order": {"agree": 2, "disagree": 0, "too_close_to_tell": 1}, "mean_difference": -0.323, "mean_absolute_difference_as_percent_of_the_mean_size": 1.6, "mean_absolute_difference_in_changes_between_members_as_percent_of_their_mean_size": 11.4}}}, {"quantity": "N 1s binding energy from the clean face's vacuum level, in eV", "methods_and_checks": ["Plane-wave PAW DFT in VASP 6.6.1, as the difference of total energies with and without a core hole, corrected on a surface for the hole's periodic images. Each functional takes the same structure, which r²SCAN+rVV10 in our DFT code relaxed, mostly from a learned potential's proposal. Each element's binding energies are tied to one measured line, so the functionals' agreement on their size shows little, and it's their changes between members that test them. The runs have a frozen core, and on our test molecules r²SCAN's 2p shifts of Al, Si, P and S were on average 6 to 7% larger than all-electron PySCF's, by up to 0.6 eV, and some metals' were off by as large a share or more. A small shift whose initial- and final-state parts nearly cancel can be off by a larger one. A member with unlike atoms of an element gives the sort that its note names. Unless the quantity names an element, that atom can be of another element from one member to the next, as the one that binds comes first. Outside metals each face has its own zero, its vacuum level, so a change of binding energy between faces includes that of their potentials, and spectra wouldn't show it as it stands. Members can differ in their site and coverage, and their own records have the known errors."], "members": [{"member": "0", "note": "1s of N in C6H18HfN3, bonded to 2 C and Hf, and to Hf of the surface; its sort is unchecked against measurements", "r²SCAN": 402.95, "HSE06": 403.07, "PBEsol": 403.09}, {"member": "1", "note": "1s of N in C4H12HfN2, bonded to 2 C and Hf, and to Hf of the surface; its sort is unchecked against measurements", "r²SCAN": 403.01, "HSE06": 403.14, "PBEsol": 403.15}, {"member": "2", "note": "1s of N in C2H6HfN, bonded to 2 C and Hf; its sort is unchecked against measurements", "r²SCAN": 402.35, "HSE06": 402.41, "PBEsol": 402.48}], "agreement": {"margin": 0.1, "all methods": {"on_each_member's_sign": {"agree": 3, "disagree": 0}, "on_each_pair's_order": {"agree": 2, "disagree": 0, "too_close_to_tell": 1}}, "HSE06 against r²SCAN": {"on_each_member's_sign": {"agree": 3, "disagree": 0}, "on_each_pair's_order": {"agree": 2, "disagree": 0, "too_close_to_tell": 1}, "mean_difference": 0.103, "mean_absolute_difference_as_percent_of_the_mean_size": 0.0, "mean_absolute_difference_in_changes_between_members_as_percent_of_their_mean_size": 10.6}, "PBEsol against r²SCAN": {"on_each_member's_sign": {"agree": 3, "disagree": 0}, "on_each_pair's_order": {"agree": 2, "disagree": 0, "too_close_to_tell": 1}, "mean_difference": 0.137, "mean_absolute_difference_as_percent_of_the_mean_size": 0.0, "mean_absolute_difference_in_changes_between_members_as_percent_of_their_mean_size": 1.5}}}, {"quantity": "C 1s binding energy from the clean face's vacuum level, in eV", "methods_and_checks": ["Plane-wave PAW DFT in VASP 6.6.1, as the difference of total energies with and without a core hole, corrected on a surface for the hole's periodic images. Each functional takes the same structure, which r²SCAN+rVV10 in our DFT code relaxed, mostly from a learned potential's proposal. Each element's binding energies are tied to one measured line, so the functionals' agreement on their size shows little, and it's their changes between members that test them. The runs have a frozen core, and on our test molecules r²SCAN's 2p shifts of Al, Si, P and S were on average 6 to 7% larger than all-electron PySCF's, by up to 0.6 eV, and some metals' were off by as large a share or more. A small shift whose initial- and final-state parts nearly cancel can be off by a larger one. A member with unlike atoms of an element gives the sort that its note names. Unless the quantity names an element, that atom can be of another element from one member to the next, as the one that binds comes first. Outside metals each face has its own zero, its vacuum level, so a change of binding energy between faces includes that of their potentials, and spectra wouldn't show it as it stands. Members can differ in their site and coverage, and their own records have the known errors."], "members": [{"member": "0", "note": "1s of C in C6H18HfN3, bonded to 3 H and N; its sort is unchecked against measurements", "r²SCAN": 290.45, "HSE06": 290.48, "PBEsol": 290.42}, {"member": "1", "note": "1s of C in C4H12HfN2, bonded to 3 H and N; its sort is unchecked against measurements", "r²SCAN": 290.54, "HSE06": 290.6, "PBEsol": 290.47}, {"member": "2", "note": "1s of C in C2H6HfN, bonded to 3 H and N; its sort is unchecked against measurements", "r²SCAN": 290.19, "HSE06": 290.23, "PBEsol": 290.15}], "agreement": {"margin": 0.1, "all methods": {"on_each_member's_sign": {"agree": 3, "disagree": 0}, "on_each_pair's_order": {"agree": 2, "disagree": 0, "too_close_to_tell": 1}}, "HSE06 against r²SCAN": {"on_each_member's_sign": {"agree": 3, "disagree": 0}, "on_each_pair's_order": {"agree": 2, "disagree": 0, "too_close_to_tell": 1}, "mean_difference": 0.0433, "mean_absolute_difference_as_percent_of_the_mean_size": 0.0, "mean_absolute_difference_in_changes_between_members_as_percent_of_their_mean_size": 8.6}, "PBEsol against r²SCAN": {"on_each_member's_sign": {"agree": 3, "disagree": 0}, "on_each_pair's_order": {"agree": 2, "disagree": 0, "too_close_to_tell": 1}, "mean_difference": -0.0467, "mean_absolute_difference_as_percent_of_the_mean_size": 0.0, "mean_absolute_difference_in_changes_between_members_as_percent_of_their_mean_size": 11.4}}}, {"quantity": "shift from the substrate's own line, of a surface atom that the species has changed, in eV", "methods_and_checks": ["Plane-wave PAW DFT in VASP 6.6.1, as the difference of total energies with and without a core hole, corrected on a surface for the hole's periodic images. Each functional takes the same structure, which r²SCAN+rVV10 in our DFT code relaxed, mostly from a learned potential's proposal. Each element's binding energies are tied to one measured line, so the functionals' agreement on their size shows little, and it's their changes between members that test them. The runs have a frozen core, and on our test molecules r²SCAN's 2p shifts of Al, Si, P and S were on average 6 to 7% larger than all-electron PySCF's, by up to 0.6 eV, and some metals' were off by as large a share or more. A small shift whose initial- and final-state parts nearly cancel can be off by a larger one. A member with unlike atoms of an element gives the sort that its note names. Unless the quantity names an element, that atom can be of another element from one member to the next, as the one that binds comes first. Outside metals each face has its own zero, its vacuum level, so a change of binding energy between faces includes that of their potentials, and spectra wouldn't show it as it stands. Members can differ in their site and coverage, and their own records have the known errors."], "members": [{"member": "0", "note": "1s of surface O bonded to 2 Hf, and to Hf of the species; its sort is unchecked against measurements", "r²SCAN": -0.42, "HSE06": -0.43, "PBEsol": -0.43}, {"member": "1", "note": "4f7/2 of surface Hf bonded to 6 O, and to N of the species; its sort is unchecked against measurements", "r²SCAN": -0.05, "HSE06": -0.04, "PBEsol": -0.05}, {"member": "2", "note": "1s of surface O bonded to Hf, and to Hf of the species; its sort is unchecked against measurements", "r²SCAN": -1.03, "HSE06": -1.05, "PBEsol": -0.97}], "agreement": {"margin": 0.1, "all methods": {"on_each_member's_sign": {"agree": 2, "disagree": 0, "too_close_to_tell": 1}, "on_each_pair's_order": {"agree": 3, "disagree": 0}}, "HSE06 against r²SCAN": {"on_each_member's_sign": {"agree": 2, "disagree": 0, "too_close_to_tell": 1}, "on_each_pair's_order": {"agree": 3, "disagree": 0}, "mean_difference": -0.00667, "mean_absolute_difference_as_percent_of_the_mean_size": 2.7, "mean_absolute_difference_in_changes_between_members_as_percent_of_their_mean_size": 3.1}, "PBEsol against r²SCAN": {"on_each_member's_sign": {"agree": 2, "disagree": 0, "too_close_to_tell": 1}, "on_each_pair's_order": {"agree": 3, "disagree": 0}, "mean_difference": 0.0167, "mean_absolute_difference_as_percent_of_the_mean_size": 4.7, "mean_absolute_difference_in_changes_between_members_as_percent_of_their_mean_size": 7.1}}}]}